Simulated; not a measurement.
{"fragment": "N2O", "formula": "N2O", "covered_by": "CH3*, 6 in the cell, or 5.9 a nm²", "face": "Ru(0001)", "about": "Part of a network of reactions for the thermal atomic layer deposition of Ru on itself. The slab was cut from the crystal at rev-vdW-DF2's lattice (a = 2.711, c = 4.276 Å), and is 6.4 Å thick, with its lowest 50% of atoms held. In rev-vdW-DF2's tests of this slab with Cl, CO and an adatom, a finer k-mesh than the energies' moved an energy of adsorption by up to 0.01 eV (0.5%), a wider cell (where the site was the same) by 0.01 eV (0.6%), and more held layers by 0.07 eV (3.3%), where the percentages are of those energies' mean size.", "method": "Plane-wave PAW DFT in our DFT code. rev-vdW-DF2 made the structures and vibrations, from starts that learned potentials proposed, and r²SCAN+rVV10, optB88-vdW and RPBE are single points on those structures. optB88-vdW is close kin to rev-vdW-DF2, so their agreement shows little. RPBE has no dispersion, so it binds large fragments too weakly, to the slab and to each other. A star marks what is adsorbed. Energies are electronic, with no zero-point energy unless they say so. PET-MAD ran with D3 dispersion. The slab is Ru64, with its lowest 32 atoms held, in a cell of 1.02 nm² by 22.5 Å, with a dipole correction. Its k-mesh is 2×2 shifted for structures and 3×3 shifted for energies, which are extrapolated from a Gaussian smearing of 0.2 eV. Each energy had a search for lower electronic states. rev-vdW-DF2's also tested for a magnet, and the other methods have spin only where it found one. In a bond or a structure the slab's atoms are marked (s) and the layer's (l), and z is from the slab's highest atom under the layer alone. Atoms count as bonded within 1.22 times the sum of their covalent radii plus 0.1 Å, and hollows of different stacking aren't told apart. Wavenumbers are with the slab held still, so by the reduced mass the stretch of a bond to one of its atoms is too low, by up to about half where that atom is much the lighter. The layer is held still too, so the stretch of a heavy atom's bond to one of its light atoms can be several times too low. The layer's copies are spectators, and whatever the equation names is added to them. Every structure has that same count, which stay whole on the slab but are arranged anew, and its energy is taken against the layer alone, as its own search arranged it, which needn't be the lowest way. What is added can squeeze the spectators into the rest of a small cell, which can cost more than on a wide face at this coverage. Only a metal atom that is added, bare or in a complex, may bond to spectators, and not if one of its ligands is their like. Any other bond to one counts as another species, and so as another step. Whether such a layer would form, or last at a process's temperature, isn't tested here.", "the_layer_alone_in_rev-vdW-DF2": {"copies_by_their_bonds": {"C to 3 Ru": 4, "C to 2 Ru": 2}}, "known_errors": ["Against 9 binding energies of H, O and small molecules on Ru, Rh and Ir, derived from measurements, the mean absolute error was 0.33 eV (29% of the mean size) in rev-vdW-DF2, 0.49 (43%) in r²SCAN+rVV10, 0.33 (29%) in optB88-vdW and 0.29 (25%) in RPBE. In rev-vdW-DF2, all of them were too strong. RPBE's error is mostly that of NH₃ and two alkanes, which it binds too weakly or not at all. In rev-vdW-DF2, 7 differences between them of over 0.2 eV (0.61 on average) were 25% off, and 100% had the right sign. So rev-vdW-DF2 missed our pass mark (0.2 eV and 25%, with differences under 50% off and 85% right in sign). Trends between faces are barely tested. No measured case had a halogen, a precursor or a large ligand, or was on Mo or a compound.", "That check is of clean faces. Among spectators only two values were checked, water's binding among O on Ru and CO's barrier to burning among O on Rh (with 0.44 of a layer, against the measured 0.5), and the mean absolute error was 0.18 eV (20% of the mean size) in rev-vdW-DF2, 0.33 (37%) in r²SCAN+rVV10, 0.18 (21%) in optB88-vdW and 0.27 (30%) in RPBE. These are too few for a pass.", "A lower arrangement may exist. A fragment that is no step's reactant has seldom had such a start.", "Of 161 random states and tops on covered faces, a search twice as long from another seed found one lower by over 0.1 eV for 29 (18%), by 1.12 eV at most, and only a higher one for 25. It found one for 1 of the 2 that had none.", "In 14 random cases with no spin in the narrower cells, VASP's r²SCAN+rVV10 gave the saddles' heights over their two ends within 0.008 eV of this program's on average (1.0% of their mean size), and 0.04 eV at worst."], "search": "The learned potential PET-MAD relaxed 56 starts, and then 32 changes to the lowest. The starts brought the free molecule down onto the layer or into a hole in it, or took its poses from the clean face, so a lower form may lie behind a barrier. Another learned potential relaxed the lowest again. DFT relaxed 6 of the proposed structures.", "reaction": "N2O(g) → N2O*", "its_energy_eV": {"covered": {"rev-vdW-DF2": -1.13, "r²SCAN+rVV10": -1.19, "optB88-vdW": -1.32, "RPBE": -0.21, "range": "1.11 eV, 115% of their mean size (0.19 eV without RPBE)", "signs": "agree"}, "clean": {"rev-vdW-DF2": -1.25, "r²SCAN+rVV10": -1.47, "optB88-vdW": -1.22, "RPBE": -0.2}}, "rise_from_the_clean_face_eV": {"rev-vdW-DF2": 0.12, "r²SCAN+rVV10": 0.28, "optB88-vdW": -0.1, "RPBE": -0.01, "range": "0.38 eV, 298% of their mean size (0.38 eV without RPBE)", "signs": "differ"}, "entrance": "PET-MAD pressed the molecule through the layer onto the slab and lifted it off in several ways, and DFT relaxed only the highest point of the lowest one or two, with the height of its centre held and springs that keep its bonds from stretching far, which can raise it. A point whose layer then moved by over 0.8 Å is passed over, so the easiest way in may be lower. It lay 4.5 Å from the slab, and at -0.12 eV against the free molecule in rev-vdW-DF2. So no clear barrier over the gas was seen, but the potential may hide one further in.", "in_rev-vdW-DF2": {"bonded": "N to 1 Ru; O to 1 Ru", "bonded_on_the_clean_face": "N to 3 Ru; N to 1 Ru; O to 1 Ru", "bonds_to_the_slab_Å": {"N1–Ru(s)": [1.95], "O3–Ru(s)": [2.01]}, "own_bonds_Å": {"N1–N2": 1.21, "N2–O3": 1.41}, "bader_charge_e": -0.92, "bader_charges_e": {"N1": -0.4, "N2": 0.09, "O3": -0.61}, "work_function_eV": {"the_layer_alone": 3.84, "with_it": 4.69}, "wavenumbers_cm-1": "131 177 186 296 357 384 457 666 1497", "to_the_nearest_spectators_Å": ["O3–H(l) 2.13", "O3–H(l) 2.24", "N2–H(l) 2.89"], "structure_Å": "N1 0.00 0.00 1.96; N2 0.98 -0.03 2.67; O3 2.24 -0.02 2.02; Ru(s) -0.26 -0.04 0.02; Ru(s) 2.44 -0.07 0.03; H(l) 3.34 1.73 2.53; H(l) 3.73 -1.62 2.53; H(l) 1.13 2.80 2.11"}, "doubts": ["Some of these results are doubtful; see the notes after them."], "notes_on_the_results": {"doubts": ["In rev-vdW-DF2 2 of 5 starts of N2O* on the clean face didn't stay as they were. The lowest of those became N2* + O*, 2.79 eV below the given state, which may be short-lived."]}, "run_times": ["a search for a fragment's layers with the learned potential PET-MAD (120 atoms): 2,572 s on 16 vCPUs (AMD EPYC).", "anneals by molecular dynamics, and relaxations with a learned potential, and not DFT (88 atoms): 100 s on one shared H100.", "relaxations with a learned potential, and not DFT, 2 runs (88 to 91 atoms): 2 s each on one shared H100.", "rev-vdW-DF2 relaxation of a slab in our DFT code, 10 runs (88 to 91 atoms): 51 to 278 s each on 16 vCPUs (AMD EPYC, Intel Xeon).", "rev-vdW-DF2 single point on a slab in our DFT code, with a search for lower electronic states, 6 runs (88 to 91 atoms): 25 to 640 s each on 16 vCPUs (AMD EPYC, Intel Xeon).", "a search for a fragment's poses with the learned potential PET-MAD (67 atoms): 562 s on 16 vCPUs (AMD EPYC).", "a search for a fragment's poses among spectators with the learned potential PET-MAD (91 atoms): 819 s on 16 vCPUs (Intel Xeon).", "r²SCAN+rVV10 single point on a slab in our DFT code, with a search for lower electronic states, 4 runs (88 to 91 atoms): 124 to 506 s each on 16 vCPUs (AMD EPYC, Intel Xeon).", "optB88-vdW single point on a slab in our DFT code, with a search for lower electronic states, 4 runs (88 to 91 atoms): 43 to 70 s each on 16 vCPUs (AMD EPYC).", "RPBE single point on a slab in our DFT code, with a search for lower electronic states, 4 runs (88 to 91 atoms): 45 to 119 s each on 16 vCPUs (AMD EPYC, Intel Xeon).", "rev-vdW-DF2 force constants of an adsorbate by finite differences in our DFT code (91 atoms): 312 s on 16 vCPUs (AMD EPYC).", "rev-vdW-DF2 relaxation with a molecule's height held in our DFT code, with the learned potential PET-MAD choosing the steps, 2 runs (91 atoms): 84 to 95 s each on 16 vCPUs (Intel Xeon)."]}